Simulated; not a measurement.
{"material": "amorphous Al₆₀La₄₀ oxynitride with 44% N", "family": "silicate glasses and oxynitrides", "design": {"base": "Al", "second": "La", "second_percent": 40, "third": null, "third_percent": 0, "fourth": null, "fourth_percent": 0, "nitrogen": 44}, "nominal_atomic_percent": {"Al": 26.91, "La": 17.94, "N": 24.26, "O": 30.88}, "method": "One cell of this glass, which learned potentials quenched from the melt and DFT then relaxed. One cell's values scatter about the glass's. Springs kept the hot anions from pairing. So fast a quench leaves more disorder than a real glass has, and the composition may really crystallise or unmix. VASP then calculated the cells in r²SCAN+rVV10 at one k-point, without spin. A learned potential proposes how the ions follow a strain or a field, and directions in which it slides are pinned. That can leave one cell's modulus a fifth too high. The moduli are Voigt's averages, an upper bound. Neighbours are counted within 1.32 times the cation's usual distance to its three nearest anions, and their means are over the cations. The mean bond length averages each kind of bond's median. The formation energy is from the elements' crystals and molecules, with no correction. The electrons' responses are plain r²SCAN's. The spectrum is of independent electrons on a finer mesh, with the empty bands raised by HSE06's shift. Tauc's line is fitted where α is 30,000 to 200,000 per cm, and no gap is given where it ends well below the cells' lowest transitions. The index is at 633 nm, from ε∞ in a finite field, with that spectrum's dispersion.", "check_against_measurements": {"summary": "Against measurements on dense films and bulk glasses of oxides and oxynitrides, this method's mean error, and its root-mean-square error in a change, were: density 1% low and 5% (45 cases); Young's modulus 18% low and 21% (29 cases); index 1% high and 3% (34 cases); dielectric constant κ 3% low and 37% (76 cases); Tauc gap 13% low and 23% (31 cases, and 1 with no value). Over amorphous materials of all sorts, they were 1% high and 2% for 50 bond lengths, and 1% high and 13% for 53 coordination numbers. No formation energy or thermal conductivity was compared.", "properties": {"density": {"bar": "met", "least_change_taken_as_resolved": "12%"}, "Young's modulus": {"bar": "missed, with an error in a change of 21% (23% among films), against a bar of 11% and 64% for predicting no change", "least_change_taken_as_resolved": "26%"}, "refractive index": {"bar": "missed, with an error in a change of 4.1% among films, against a bar of 3.5% and 19% for predicting no change", "least_change_taken_as_resolved": "7%"}, "dielectric constant κ": {"bar": "missed, with an error in a change of 37% (45% among films), against a bar of 15% and 90% for predicting no change", "least_change_taken_as_resolved": "57%"}, "Tauc gap": {"bar": "missed, with an error in a change of 23%, against a bar of 9% and 39% for predicting no change", "least_change_taken_as_resolved": "26%"}, "mean bond length": {"bar": "missed, with an error in a change of 2.7% among films, against a bar of 2% and 22% for predicting no change", "least_change_taken_as_resolved": "4%"}, "mean coordination number": {"bar": "missed, with an error in a change of 13% (15% among films), against a bar of 10% and 69% for predicting no change", "least_change_taken_as_resolved": "17%"}}}, "known_limit": "In the comparison with measurements, five of nine films with much La or Zr had a calculated κ of 1.6 to 1.8 times the measured one, though two of LaLuO₃ had a third too little. So a rise in κ that comes from adding either may not be real.", "atoms_in_the_cell": {"Al": 27, "La": 17, "N": 24, "O": 30}, "density_g_per_cm3": 4.754, "youngs_modulus_gpa": 121.774, "mean_coordination": 4.909, "mean_bond_length_angstrom": 2.188, "formation_energy_ev_per_atom": -2.482, "static_dielectric_constant": 16.765, "refractive_index": 2.115, "tauc_gap_ev": 3.847, "bulk_modulus_gpa": 109.051, "shear_modulus_gpa": 46.341, "electronic_dielectric_constant": 4.289, "hse06_gap_between_levels_at_gamma_ev": 3.424, "failures": [], "structure_from_the_learned_potential": {"cubic_cell_side_angstrom": 11.097, "positions_angstrom": {"Al": [[4.439, 7.792, 9.753], [9.87, 6.379, 10.895], [9.559, 0.403, 5.278], [3.991, 5.797, 0.166], [0.355, 2.309, 3.201], [10.456, 5.607, 2.684], [6.042, 8.064, 4.346], [5.318, 3.518, 9.74], [2.256, 0.637, 4.524], [3.386, 9.318, 4.659], [9.414, 0.526, 2.422], [1.353, 7.43, 1.07], [5.198, 9.535, 7.326], [7.403, 8.652, 9.137], [3.974, 1.215, 9.211], [5.76, 10.867, 10.341], [9.483, 11.018, 8.162], [1.109, 10.258, 2.522], [2.938, 9.995, 10.852], [7.64, 6.17, 3.788], [7.858, 9.828, 6.233], [8.642, 9.313, 3.216], [3.474, 2.765, 6.588], [1.853, 4.134, 1.575], [0.533, 1.986, 6.94], [1.039, 4.671, 6.256], [4.238, 8.866, 1.602]], "La": [[1.924, 4.342, 9.44], [0.321, 1.396, 10.649], [0.127, 8.091, 4.765], [6.067, 0.391, 4.222], [6.662, 5.794, 7.265], [2.541, 5.72, 3.783], [10.292, 7.269, 8.177], [9.002, 3.635, 4.803], [9.502, 9.528, 0.019], [6.929, 6.475, 0.904], [1.8, 10.414, 7.866], [5.363, 3.976, 4.205], [2.87, 7.03, 7.104], [9.455, 3.692, 8.406], [6.613, 1.831, 7.515], [7.248, 2.966, 1.141], [3.729, 1.654, 1.429]], "N": [[8.582, 9.38, 7.849], [2.912, 4.455, 5.948], [5.29, 4.475, 0.199], [2.268, 5.788, 0.855], [2.495, 0.468, 10.033], [7.503, 7.902, 3.063], [5.736, 8.097, 8.468], [7.884, 0.607, 5.915], [6.106, 6.311, 4.937], [10.331, 9.919, 2.349], [2.135, 1.401, 6.202], [4.77, 7.469, 0.489], [7.24, 4.635, 2.773], [0.529, 2.514, 8.716], [6.198, 9.342, 5.69], [0.383, 4.052, 2.731], [4.022, 2.903, 8.472], [4.586, 10.38, 0.596], [9.962, 1.501, 3.876], [10.796, 3.423, 6.207], [2.198, 9.14, 1.363], [5.126, 11.011, 8.504], [8.462, 7.431, 10.188], [1.575, 1.025, 2.761]], "O": [[10.485, 5.195, 9.795], [2.979, 8.803, 9.49], [9.323, 1.434, 0.945], [6.866, 3.868, 8.933], [3.752, 6.133, 9.405], [3.584, 9.391, 6.521], [7.853, 10.821, 2.733], [1.576, 9.983, 4.312], [0.536, 6.977, 2.632], [4.931, 2.156, 5.691], [5.775, 2.096, 2.585], [7.271, 9.982, 10.371], [5.457, 1.689, 10.472], [3.816, 11.023, 4.168], [9.222, 9.63, 4.938], [0.88, 8.417, 7.032], [7.129, 3.761, 6.049], [1.063, 5.7, 7.757], [8.878, 5.813, 7.253], [0.724, 5.984, 5.156], [10.733, 10.5, 9.373], [9.384, 5.722, 1.298], [8.728, 1.407, 8.709], [4.626, 8.681, 3.359], [1.932, 2.954, 0.308], [2.695, 7.694, 4.836], [3.265, 3.721, 2.653], [9.387, 5.936, 4.087], [0.016, 7.657, 10.999], [10.628, 0.387, 6.743]]}}, "structure_relaxed_by_dft": {"cubic_cell_side_angstrom": 11.091, "positions_angstrom": {"Al": [[4.449, 7.775, 9.756], [9.858, 6.379, 10.89], [9.544, 0.409, 5.27], [3.992, 5.781, 0.183], [0.34, 2.312, 3.185], [10.456, 5.629, 2.678], [6.033, 8.057, 4.334], [5.321, 3.515, 9.741], [2.249, 0.629, 4.509], [3.374, 9.303, 4.661], [9.403, 0.527, 2.421], [1.35, 7.432, 1.055], [5.194, 9.524, 7.328], [7.4, 8.635, 9.133], [3.976, 1.214, 9.203], [5.757, 10.86, 10.334], [9.484, 11.005, 8.143], [1.1, 10.241, 2.514], [2.941, 9.979, 10.836], [7.634, 6.184, 3.763], [7.856, 9.802, 6.229], [8.635, 9.308, 3.205], [3.467, 2.759, 6.585], [1.847, 4.135, 1.572], [0.54, 1.983, 6.922], [1.042, 4.677, 6.261], [4.231, 8.862, 1.605]], "La": [[1.933, 4.343, 9.436], [0.323, 1.4, 10.613], [0.119, 8.081, 4.777], [6.056, 0.388, 4.246], [6.652, 5.801, 7.251], [2.531, 5.723, 3.783], [10.294, 7.306, 8.209], [9.043, 3.706, 4.808], [9.492, 9.542, 0.018], [6.928, 6.496, 0.892], [1.804, 10.425, 7.854], [5.361, 3.969, 4.201], [2.854, 7.038, 7.13], [9.458, 3.701, 8.395], [6.617, 1.827, 7.519], [7.243, 2.982, 1.155], [3.731, 1.637, 1.432]], "N": [[8.577, 9.362, 7.851], [2.908, 4.456, 5.964], [5.275, 4.453, 0.215], [2.267, 5.789, 0.86], [2.501, 0.46, 10.027], [7.473, 7.909, 3.034], [5.736, 8.078, 8.463], [7.874, 0.579, 5.942], [6.114, 6.303, 4.92], [10.314, 9.915, 2.34], [2.139, 1.398, 6.187], [4.761, 7.456, 0.497], [7.251, 4.633, 2.775], [0.565, 2.521, 8.69], [6.193, 9.316, 5.693], [0.368, 4.06, 2.72], [4.039, 2.9, 8.458], [4.586, 10.365, 0.589], [9.933, 1.52, 3.871], [10.809, 3.422, 6.205], [2.2, 9.134, 1.355], [5.126, 11.001, 8.496], [8.455, 7.419, 10.181], [1.554, 1.02, 2.755]], "O": [[10.47, 5.149, 9.839], [2.993, 8.783, 9.472], [9.35, 1.418, 0.935], [6.878, 3.866, 8.944], [3.771, 6.114, 9.404], [3.584, 9.387, 6.515], [7.842, 10.826, 2.741], [1.58, 9.964, 4.306], [0.538, 6.994, 2.619], [4.927, 2.155, 5.686], [5.772, 2.088, 2.609], [7.261, 9.96, 10.367], [5.447, 1.675, 10.459], [3.811, 11.009, 4.146], [9.206, 9.618, 4.93], [0.869, 8.435, 7.03], [7.161, 3.746, 6.062], [1.029, 5.7, 7.759], [8.873, 5.849, 7.253], [0.703, 5.961, 5.141], [10.738, 10.475, 9.347], [9.369, 5.762, 1.31], [8.748, 1.399, 8.724], [4.599, 8.657, 3.364], [1.935, 2.954, 0.307], [2.685, 7.68, 4.864], [3.251, 3.708, 2.658], [9.385, 5.997, 4.07], [0.017, 7.652, 10.964], [10.621, 0.394, 6.732]]}}, "run_times": ["melt and quench on the learned potential PET-MAD-S 1.6 (with VASP's single points, to correct its pressure), 6 runs (96 to 98 atoms): 2,959 to 7,155 s each on 4 vCPUs (AMD EPYC, Intel Xeon).", "r²SCAN+rVV10 relaxation in VASP, 6 runs (96 to 98 atoms): 508 to 1,151 s each on 16 vCPUs (AMD EPYC, Intel Xeon).", "r²SCAN response to a field in VASP, 4 runs (96 to 98 atoms): 2,121 to 3,427 s each on 16 vCPUs (AMD EPYC).", "r²SCAN+rVV10 force constants in VASP, 4 runs (96 to 98 atoms): 994 to 1,428 s each on 16 vCPUs (AMD EPYC).", "r²SCAN+rVV10 elastic constants in VASP, 6 runs (96 to 98 atoms): 945 to 1,803 s each on 16 vCPUs (AMD EPYC, Intel Xeon).", "HSE06 levels in VASP, 4 runs (96 to 98 atoms): 234 to 393 s each on 16 vCPUs (AMD EPYC, Intel Xeon).", "r²SCAN optical spectrum in VASP, 4 runs (96 to 98 atoms): 562 to 1,190 s each on 16 vCPUs (AMD EPYC, Intel Xeon)."]}